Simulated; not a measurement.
{"formula": "La2SnTe", "space_group": "R-3m", "property": "band gap", "method": {"name": "HSE06, without phonons or spin–orbit coupling, but for the values that name the coupling", "program": "dft", "known_error": "In our tests HSE06 closed several narrow gaps, of up to 0.3 eV, and an optical one of 0.75 eV. A zero can also be false where the real crystal has a lower symmetry."}, "notes": ["The calculation keeps the crystal's symmetry, so it could miss a gap that needs orbitals or charges to order, or atoms to pair."], "caution": "The crystal's structure or ground state is in some doubt; see the notes after the results.", "structure": {"cell": {"a": 4.625, "c": 22.687}, "sites": [["La", "6c", 0, 0, 0.2538], ["Sn", "3a", 0, 0, 0], ["Te", "3b", 0, 0, 0.5]], "relaxed_in": "r²SCAN+rVV10", "starting_structure": "a calculated one from the Alexandria database"}, "values": {"band_gap_eV": 0.0, "band_gap_with_spin_orbit_eV": 0.0}, "ground_state": {"method": "r²SCAN+rVV10", "program": "dft", "energy_above_hull_meV_per_atom": 21, "band_gap_eV": 0.0, "band_gap_with_spin_orbit_eV": 0.0, "magnetic_order": "none"}, "notes_on_the_results": {"notes": ["The valence and conduction bands overlap, by at least 0.48 eV.", "When HSE06 is made self-consistent with spin–orbit coupling, any gap is still under 0.05 eV.", "The remaining notes are on the crystal's structure and ground state.", "Another structure of this formula, one from Alexandria in space group C2/c, lies 9 meV per atom below the crystal."]}, "run_times": {"this_property": ["HSE06 single point with band energies (4 atoms, 108 k-points, bands at 8 k-points): 28 s on 16 vCPUs (Intel Xeon).", "HSE06+SOC single point with band energies (4 atoms, 108 k-points, bands at 2 k-points): 93 s on 16 vCPUs (AMD EPYC).", "Together these used 32 vCPU-minutes."]}}